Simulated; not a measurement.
{"material": "amorphous Al₂O₃", "defect": "interstitial C", "method": "These results are calculated by density functional theory, in the hybrid HSE06 unless a key names another functional. The film is modelled by 6 periodic cells, with no surface, which were chosen from 8 for a low energy and a wide gap. First the learned potential PET-MAD-S 1.6 quenched them from the melt at about 60 K/ps, with springs to keep hot anions from pairing. r²SCAN then aged each by keeping whichever of over 100 local disturbances lowered it, and r²SCAN+rVV10 relaxed it to zero stress. Plain r²SCAN then relaxed its atoms once more. Each site is a random hollow of a cell. The film only relaxes about the defect, and isn't melted or annealed with it, so an impurity that was there during growth may be bonded otherwise. The search can move the defect by a bond or more, and to another place at each charge. Our plane-wave PAW DFT code relaxed each charge at fixed volume and spin, first in r²SCAN (500 eV) from distorted starts and from the neighbouring charges' structures, and then in HSE06 (450 eV) from the best of those, at the k-point (¼, ¼, ¼), with Γ too for the band edges. Spin–orbit coupling and zero-point motion are left out. Charged cells have Kumagai and Oba's correction, and vertical levels that of Gake et al., both in our own code, with the film's dielectric constants from perturbation theory in r²SCAN, at Γ in one to three of its cells.", "known_error": "In our tests, mostly on vacancies, H and main-group guests in oxides and nitrides, a site's thermodynamic level in HSE06 moved by 0.05 eV in VASP at the same structures (root mean square), by 0.2 in a cell four times as large, and by 0.2 with 60% more starts, which moved a mean of six sites by 0.1. Most hardly moved, and a few by 1 eV or more. Those starts moved HSE06's vertical levels by 0.4 eV, and formation energies in both HSE06 and r²SCAN by 0.2, apart from two sites in Si₃N₄. Where we compared them, HSE06's gaps of such cells lay from about 1.5 eV under measured ones (SiO₂ and AlN) to about 1 over (Nb₂O₅), so whether a level near an edge is in a real film's gap isn't settled.", "check_against_measurements": "In HSE06, eleven vertical levels in amorphous oxides were 0.9 eV from measured absorption, photoemission and detrapping energies (root mean square), which misses our bar of 0.6, though an absorption also has the attraction that these leave out. The error in a change was 1.2 eV, against 2.1 for predicting none. HSE06's thermodynamic levels in two silicate glasses failed against redox potentials in melts: under 80% of pairs were in order, and changes were worse than predicting none. A melt compensates each charge and these cells don't, and the errors follow the defect's charge, by about 1 eV for each unit.", "definitions": "A level is the Fermi level at which two relaxed charges are equal in energy, whatever barrier lies between them. A vertical level keeps the atoms of its first charge, and has no attraction between electron and hole. Each method's edges are its own highest filled and lowest empty levels of the same cell with nothing added. They can be tail states, and they and the film's own traps can lie on the miscoordinated atoms that a fast quench leaves. U is the level at which a charge gains an electron less that at which it loses one. It is given only at sites where every carrier is on or beside the defect, and the spin on the C changes in both steps with no bond between anions made or broken, so its mean needn't be the difference of the mean levels. A carrier counts as spread if under about half of it lies in a sphere of 15 atoms' volume. So small a cell can't hold a shallow, hydrogen-like state. A state with no unpaired electron is spin-restricted. Each method has its own state of each charge, which is the lowest that it found, except that one with a spread carrier has to be 0.7 eV lower to count, and one with a carrier trapped elsewhere 0.5 eV. Charges that weren't tried can be lower, as the film itself can trap further carriers. A bond is any contact within 0.45 Å of the covalent radii's sum that no third atom bridges at over 80°. Formation energies have the Fermi level at the method's own valence edge, and exchange atoms with graphite. They leave out what the glass itself gained, where undoing the defect shows a gain. If the C held all the change, its formal valence would be the charge. An atom's spin or share is that in its Voronoi cell.", "charges_tried": ["+3", "+2", "+1", "0", "−1", "−2", "−3"], "charges_left_out_as_too_large_for_the_cell": ["+4", "−4"], "site": "1 of 6", "place_angstrom": [7.41, 1.34, 3.93], "the_host_cells_atoms_by_number_of_bonds_in_r2scan": {"Al": {"4": 16, "5": 25, "6": 3}, "O": {"3": 57, "4": 9}}, "structure_before_relaxing_made_from_the_r2scan_host": {"lattice_angstrom": [[10.449, 0.259, -0.019], [0.262, 10.756, 0.165], [-0.018, 0.166, 10.526]], "positions_angstrom": {"Al1": [6.58, 10.98, 6.12], "Al2": [1.52, 3.31, 2.31], "Al3": [10.37, 10.93, 10.51], "Al4": [8.77, 9.14, 6.63], "Al5": [0.96, 8.06, 4.69], "Al6": [7.98, 6.15, 5.68], "Al7": [7.41, 5.79, 0.95], "Al8": [1.61, 1.05, 4.25], "Al9": [8.69, 9.91, 3.99], "Al10": [6.87, 8.11, 9.58], "Al11": [3.22, 6.97, 6.41], "Al12": [0.59, 3.12, 9.96], "Al13": [7.49, 10.69, 8.89], "Al14": [1.97, 8.17, 0.34], "Al15": [7.81, 3.78, 6.49], "Al16": [9.69, 1.61, 2.25], "Al17": [3.84, 7.44, 8.91], "Al18": [6.01, 8.2, 6.85], "Al19": [8.77, 5.45, 8.91], "Al20": [4.64, 2.1, 4.0], "Al21": [2.36, 0.94, 8.54], "Al22": [9.95, 7.95, 9.27], "Al23": [9.3, 7.01, 3.03], "Al24": [0.28, 5.63, 0.72], "Al25": [6.92, 1.86, 1.5], "Al26": [3.53, 3.02, 10.41], "Al27": [8.29, 2.46, 8.82], "Al28": [2.07, 0.73, 1.0], "Al29": [0.48, 2.52, 6.94], "Al30": [1.43, 8.69, 7.69], "Al31": [2.34, 6.33, 3.1], "Al32": [4.79, 7.46, 1.51], "Al33": [3.37, 9.71, 3.6], "Al34": [5.03, 2.28, 7.23], "Al35": [3.55, 10.23, 6.75], "Al36": [7.92, 4.07, 3.42], "Al37": [2.69, 4.0, 5.0], "Al38": [4.94, 5.2, 5.42], "Al39": [5.03, 4.35, 2.28], "Al40": [3.0, 4.25, 7.91], "Al41": [9.11, 1.53, 5.36], "Al42": [6.05, 3.78, 9.64], "Al43": [5.94, 10.16, 3.1], "Al44": [8.3, 9.64, 1.15], "O45": [1.94, 4.58, 3.37], "O46": [7.37, 9.26, 7.85], "O47": [2.87, 2.28, 4.47], "O48": [5.61, 1.81, 5.51], "O49": [8.24, 3.07, 4.85], "O50": [7.26, 5.09, 9.97], "O51": [0.45, 1.38, 5.6], "O52": [5.01, 6.96, 5.99], "O53": [10.07, 8.86, 7.75], "O54": [2.48, 8.13, 3.67], "O55": [6.75, 4.95, 2.36], "O56": [8.8, 0.74, 9.12], "O57": [8.7, 5.3, 7.07], "O58": [3.09, 5.77, 5.11], "O59": [8.58, 5.74, 4.06], "O60": [0.42, 1.44, 0.49], "O61": [3.13, 1.2, 10.1], "O62": [4.38, 0.35, 3.52], "O63": [6.9, 3.4, 7.97], "O64": [2.2, 10.81, 2.81], "O65": [1.96, 10.34, 7.85], "O66": [0.55, 2.14, 3.14], "O67": [9.4, 3.76, 9.33], "O68": [7.03, 10.84, 1.94], "O69": [7.63, 7.79, 6.01], "O70": [8.44, 10.92, 6.26], "O71": [6.68, 4.94, 5.61], "O72": [0.93, 1.95, 8.52], "O73": [2.21, 3.86, 9.5], "O74": [0.57, 3.97, 1.0], "O75": [9.1, 6.2, 1.45], "O76": [1.55, 7.63, 6.25], "O77": [3.39, 8.48, 7.52], "O78": [3.28, 6.01, 8.01], "O79": [5.64, 2.51, 2.51], "O80": [9.16, 0.23, 1.28], "O81": [1.66, 3.81, 6.61], "O82": [7.11, 9.7, 10.31], "O83": [8.29, 7.22, 9.16], "O84": [4.59, 4.06, 4.02], "O85": [6.38, 7.2, 0.72], "O86": [4.09, 6.06, 2.31], "O87": [1.51, 6.75, 1.33], "O88": [4.86, 3.98, 0.5], "O89": [5.26, 9.76, 6.36], "O90": [4.51, 3.19, 8.81], "O91": [9.11, 2.58, 7.05], "O92": [0.46, 6.75, 3.66], "O93": [5.56, 7.6, 8.55], "O94": [9.7, 9.16, 10.57], "O95": [8.35, 2.8, 2.16], "O96": [4.81, 8.87, 2.59], "O97": [3.57, 1.15, 7.28], "O98": [8.56, 8.64, 2.68], "O99": [4.19, 3.9, 6.51], "O100": [6.98, 2.36, 10.28], "O101": [3.71, 7.99, 10.61], "O102": [1.62, 10.07, 10.91], "O103": [6.21, 0.95, 7.76], "O104": [2.65, 10.26, 5.2], "O105": [9.19, 0.72, 3.74], "O106": [2.79, 2.45, 1.48], "O107": [7.01, 10.05, 4.48], "O108": [9.82, 9.03, 5.05], "O109": [10.35, 6.18, 9.54], "O110": [1.44, 7.9, 9.27], "C111": [7.41, 1.34, 3.93]}}, "gap_in_hse06_ev": 5.67, "gap_in_r2scan_ev": 4.57, "levels": [{"charges": "+3/+2", "above_valence_edge_in_hse06_ev": 0.78, "below_conduction_edge_in_hse06_ev": 4.89, "above_valence_edge_in_r2scan_ev": -0.04}, {"charges": "+2/+1", "above_valence_edge_in_hse06_ev": 3.43, "below_conduction_edge_in_hse06_ev": 2.24, "above_valence_edge_in_r2scan_ev": 2.47}, {"charges": "+1/0", "above_valence_edge_in_hse06_ev": 3.83, "below_conduction_edge_in_hse06_ev": 1.84, "above_valence_edge_in_r2scan_ev": 2.87}, {"charges": "0/−1", "above_valence_edge_in_hse06_ev": 4.09, "below_conduction_edge_in_hse06_ev": 1.58, "above_valence_edge_in_r2scan_ev": 3.12}, {"charges": "−1/−2", "above_valence_edge_in_hse06_ev": 4.25, "below_conduction_edge_in_hse06_ev": 1.42, "above_valence_edge_in_r2scan_ev": 3.43}, {"charges": "−2/−3", "above_valence_edge_in_hse06_ev": 4.82, "below_conduction_edge_in_hse06_ev": 0.85, "above_valence_edge_in_r2scan_ev": 3.82}], "vertical_levels": [{"from_charge": "+3", "to_charge": "+2", "above_valence_edge_in_hse06_ev": 4.84, "below_conduction_edge_in_hse06_ev": 0.84}, {"from_charge": "+2", "to_charge": "+1", "above_valence_edge_in_hse06_ev": 5.13, "below_conduction_edge_in_hse06_ev": 0.54}, {"from_charge": "+1", "to_charge": "+2", "above_valence_edge_in_hse06_ev": 1.7, "below_conduction_edge_in_hse06_ev": 3.97}, {"from_charge": "0", "to_charge": "+1", "above_valence_edge_in_hse06_ev": 1.63, "below_conduction_edge_in_hse06_ev": 4.04}, {"from_charge": "0", "to_charge": "−1", "above_valence_edge_in_hse06_ev": 6.39, "below_conduction_edge_in_hse06_ev": -0.72, "notes_on_hse06": ["Here it lies within the conduction band."]}, {"from_charge": "−1", "to_charge": "0", "above_valence_edge_in_hse06_ev": 1.35, "below_conduction_edge_in_hse06_ev": 4.32}, {"from_charge": "−1", "to_charge": "−2", "above_valence_edge_in_hse06_ev": 5.89, "below_conduction_edge_in_hse06_ev": -0.22, "notes_on_hse06": ["Here it lies within the conduction band."]}, {"from_charge": "−2", "to_charge": "−1", "above_valence_edge_in_hse06_ev": 2.6, "below_conduction_edge_in_hse06_ev": 3.07}, {"from_charge": "−3", "to_charge": "−2", "above_valence_edge_in_hse06_ev": 2.62, "below_conduction_edge_in_hse06_ev": 3.05}], "u_by_charge_in_hse06_ev": {"+2": 2.65, "+1": 0.4, "0": 0.27, "−1": 0.16, "−2": 0.57}, "states_in_hse06": [{"charge": "+3", "unpaired_electrons": 1, "carriers": "on or beside the defect", "lowest_of_the_charges_tried_at_fermi_levels": "below 0.78 eV", "formation_energy_in_r2scan_ev": -0.01, "correction_included_in_hse06_ev": 1.94, "bonds_of_the_added_C": "O at 1.31, O at 1.36, O at 1.41 Å", "atoms_with_most_spin": [{"atom": "C111", "spin": 0.61}, {"atom": "O49", "spin": 0.12, "from_the_added_atom_angstrom": 1.3, "bonds": "C at 1.31, Al at 1.79, Al at 2.28 Å"}], "unpaired_electrons_tried_in_either_method": [1], "starts": {"HSE06": 1, "r²SCAN": 15}, "largest_force_ev_per_angstrom": 0.044, "relaxed_positions_of_atoms_that_moved_over_0.15_angstrom": {"Al3": [10.37, 10.82, 10.65], "Al4": [8.59, 9.12, 7.0], "Al5": [1.04, 8.36, 4.58], "Al6": [8.04, 6.26, 5.89], "Al8": [1.82, 1.01, 4.19], "Al9": [8.82, 10.16, 3.67], "Al13": [7.31, 10.77, 9.06], "Al15": [7.92, 3.75, 6.58], "Al16": [9.89, 1.67, 2.04], "Al20": [4.72, 1.94, 3.99], "Al25": [6.69, 1.84, 1.54], "Al27": [8.2, 2.47, 9.14], "Al33": [3.52, 9.65, 3.54], "Al36": [7.01, 4.78, 3.87], "Al39": [5.01, 4.43, 2.14], "Al41": [9.55, 0.92, 5.62], "Al43": [6.11, 10.0, 3.21], "O46": [7.24, 9.27, 8.12], "O47": [3.02, 2.4, 4.34], "O49": [8.0, 3.35, 4.34], "O51": [0.75, 1.27, 5.61], "O55": [6.75, 4.92, 2.14], "O56": [8.68, 0.76, 9.38], "O59": [8.2, 6.12, 4.15], "O62": [4.55, 0.24, 3.56], "O63": [7.04, 3.34, 8.04], "O64": [2.42, 10.83, 2.75], "O68": [7.14, 10.87, 2.05], "O69": [7.62, 7.87, 6.22], "O70": [8.49, 10.82, 6.57], "O71": [6.77, 4.97, 5.8], "O76": [1.57, 7.78, 6.15], "O79": [5.4, 2.56, 2.45], "O80": [9.36, 0.0, 1.71], "O82": [6.98, 9.72, 10.45], "O84": [5.22, 4.47, 3.98], "O91": [9.2, 2.54, 6.59], "O92": [0.28, 7.0, 3.8], "O95": [8.29, 2.52, 2.21], "O96": [4.95, 8.79, 2.63], "O98": [8.4, 8.66, 2.7], "O100": [6.84, 2.39, 10.37], "O104": [2.79, 10.21, 5.12], "O105": [8.83, 1.27, 3.97], "O107": [7.24, 10.15, 4.55], "O108": [10.23, 9.93, 4.74], "C111": [8.03, 2.29, 3.58]}}, {"charge": "+2", "unpaired_electrons": 0, "carriers": "on or beside the defect", "lowest_of_the_charges_tried_at_fermi_levels": "above 0.78 eV and below 3.43 eV", "formation_energy_in_r2scan_ev": -0.05, "correction_included_in_hse06_ev": 1.01, "bonds_of_the_added_C": "O at 1.27, O at 1.30, Al at 1.98 Å", "unpaired_electrons_tried_in_either_method": [0, 2], "starts": {"HSE06": 1, "r²SCAN": 31}, "largest_force_ev_per_angstrom": 0.018, "relaxed_positions_of_atoms_that_moved_over_0.15_angstrom": {"Al5": [0.88, 7.88, 4.71], "Al6": [8.01, 6.24, 5.81], "Al7": [7.44, 5.99, 0.74], "Al10": [6.86, 8.27, 9.53], "Al15": [7.95, 3.79, 6.62], "Al16": [9.87, 1.42, 2.33], "Al20": [4.65, 1.92, 3.94], "Al25": [6.76, 1.8, 1.53], "Al27": [8.31, 2.52, 9.0], "Al31": [2.26, 6.35, 2.94], "Al36": [6.95, 4.86, 3.72], "Al39": [4.95, 4.49, 2.1], "Al41": [9.35, 1.31, 5.45], "O47": [2.98, 2.38, 4.41], "O49": [8.44, 2.81, 4.73], "O51": [0.63, 1.35, 5.66], "O55": [6.63, 5.14, 2.02], "O59": [8.19, 6.14, 4.07], "O69": [7.56, 7.81, 6.19], "O71": [6.83, 4.86, 5.66], "O79": [5.49, 2.57, 2.48], "O82": [7.09, 9.85, 10.32], "O83": [8.27, 7.26, 9.32], "O84": [5.17, 4.56, 3.91], "O85": [6.35, 7.37, 0.66], "O86": [3.95, 6.07, 2.14], "O92": [0.37, 6.6, 3.65], "O95": [8.27, 2.48, 2.53], "O105": [9.46, 0.5, 3.82], "O108": [9.73, 8.82, 5.1], "C111": [7.98, 3.18, 3.6]}}, {"charge": "+1", "unpaired_electrons": 1, "carriers": "on or beside the defect", "lowest_of_the_charges_tried_at_fermi_levels": "above 3.43 eV and below 3.83 eV", "formation_energy_in_r2scan_ev": 2.42, "correction_included_in_hse06_ev": 0.26, "bonds_of_the_added_C": "O at 1.38, O at 1.39, Al at 1.89 Å", "atoms_with_most_spin": [{"atom": "C111", "spin": 0.72}, {"atom": "O49", "spin": 0.1, "from_the_added_atom_angstrom": 1.4, "bonds": "C at 1.38, Al at 1.81, Al at 1.94 Å"}], "unpaired_electrons_tried_in_either_method": [1], "starts": {"HSE06": 1, "r²SCAN": 31}, "largest_force_ev_per_angstrom": 0.012, "relaxed_positions_of_atoms_that_moved_over_0.15_angstrom": {"Al5": [0.87, 7.88, 4.7], "Al6": [7.98, 6.23, 5.81], "Al7": [7.43, 5.96, 0.72], "Al10": [6.86, 8.27, 9.52], "Al16": [9.78, 1.47, 2.35], "Al20": [4.65, 1.92, 3.92], "Al31": [2.25, 6.34, 2.93], "Al36": [6.98, 4.84, 3.69], "Al39": [4.95, 4.46, 2.08], "Al41": [9.31, 1.34, 5.45], "O47": [2.97, 2.36, 4.39], "O49": [8.37, 2.78, 4.87], "O51": [0.6, 1.36, 5.65], "O55": [6.61, 5.13, 1.99], "O59": [8.11, 6.24, 4.06], "O69": [7.55, 7.8, 6.23], "O79": [5.44, 2.55, 2.43], "O84": [5.16, 4.55, 3.89], "O85": [6.35, 7.36, 0.63], "O86": [3.94, 6.06, 2.12], "O92": [0.35, 6.6, 3.63], "O95": [8.24, 2.44, 2.54], "O105": [9.47, 0.49, 3.83], "O108": [9.72, 8.81, 5.1], "C111": [8.05, 3.29, 3.62]}}, {"charge": "0", "unpaired_electrons": 0, "carriers": "on or beside the defect", "lowest_of_the_charges_tried_at_fermi_levels": "above 3.83 eV and below 4.09 eV", "formation_energy_in_r2scan_ev": 5.29, "bonds_of_the_added_C": "O at 1.27, Al at 1.93, Al at 1.98 Å", "other_minima": [{"uncorrected_energy_over_this_in_hse06_ev": 0.3, "unpaired_electrons": 0}], "unpaired_electrons_tried_in_either_method": [0, 2], "starts": {"HSE06": 2, "r²SCAN": 35}, "largest_force_ev_per_angstrom": 0.018, "relaxed_positions_of_atoms_that_moved_over_0.15_angstrom": {"Al6": [7.95, 6.27, 5.81], "Al16": [9.9, 1.45, 2.14], "Al36": [7.66, 4.46, 3.8], "O55": [6.57, 5.07, 2.5], "O59": [8.53, 6.01, 4.19], "O79": [5.49, 2.5, 2.48], "O80": [9.33, 0.03, 1.32], "O95": [8.79, 3.85, 2.53], "C111": [8.47, 2.74, 2.0]}}, {"charge": "−1", "unpaired_electrons": 1, "carriers": "on or beside the defect", "lowest_of_the_charges_tried_at_fermi_levels": "above 4.09 eV and below 4.25 eV", "formation_energy_in_r2scan_ev": 8.41, "correction_included_in_hse06_ev": 0.17, "bonds_of_the_added_C": "O at 1.40, Al at 1.98, Al at 2.00, Al at 2.25, Al at 2.27 Å", "atoms_with_most_spin": [{"atom": "C111", "spin": 0.61}, {"atom": "O69", "spin": 0.16, "from_the_added_atom_angstrom": 1.4, "bonds": "C at 1.40, Al at 1.78, Al at 1.84 Å"}], "other_minima": [{"uncorrected_energy_over_this_in_hse06_ev": 0.36, "unpaired_electrons": 1}], "unpaired_electrons_tried_in_either_method": [1, 3], "starts": {"HSE06": 2, "r²SCAN": 38}, "largest_force_ev_per_angstrom": 0.029, "relaxed_positions_of_atoms_that_moved_over_0.15_angstrom": {"Al4": [9.06, 9.35, 6.5], "Al5": [1.11, 8.19, 4.69], "Al6": [8.06, 6.05, 5.54], "Al10": [6.83, 7.98, 9.69], "Al13": [7.58, 10.57, 8.72], "Al23": [9.24, 7.07, 3.32], "Al24": [0.19, 5.69, 0.83], "O46": [7.43, 9.26, 7.49], "O52": [4.92, 6.88, 6.13], "O59": [8.73, 5.46, 4.0], "O68": [6.96, 10.82, 1.81], "O69": [7.12, 7.56, 5.58], "O75": [9.05, 6.3, 1.58], "O80": [9.1, 0.32, 1.16], "O82": [7.2, 9.62, 10.17], "O105": [9.06, 0.78, 3.63], "O108": [10.32, 9.6, 5.02], "C111": [8.15, -2.77, 5.06]}}, {"charge": "−2", "unpaired_electrons": 0, "carriers": "on or beside the defect", "lowest_of_the_charges_tried_at_fermi_levels": "above 4.25 eV and below 4.82 eV", "formation_energy_in_r2scan_ev": 11.84, "correction_included_in_hse06_ev": 0.82, "bonds_of_the_added_C": "O at 1.54, Al at 1.91, Al at 1.93, Al at 2.06, Al at 2.12 Å", "unpaired_electrons_tried_in_either_method": [0, 2], "starts": {"HSE06": 1, "r²SCAN": 51}, "largest_force_ev_per_angstrom": 0.026, "relaxed_positions_of_atoms_that_moved_over_0.15_angstrom": {"Al4": [9.06, 9.22, 6.49], "Al5": [1.09, 8.16, 4.7], "Al6": [8.1, 6.15, 5.59], "Al9": [8.74, 9.74, 4.08], "Al13": [7.64, 10.55, 8.64], "Al23": [9.2, 7.11, 3.35], "Al24": [0.19, 5.69, 0.85], "O46": [7.44, 9.16, 7.51], "O52": [4.9, 6.84, 6.13], "O53": [10.14, 8.99, 7.83], "O59": [8.74, 5.46, 4.04], "O68": [6.93, 10.85, 1.75], "O69": [7.04, 7.57, 5.42], "O75": [9.05, 6.29, 1.59], "O80": [9.08, 0.37, 1.13], "O82": [7.21, 9.65, 10.12], "O98": [8.59, 8.76, 2.54], "O105": [9.02, 0.71, 3.66], "O107": [7.01, 10.21, 4.42], "O108": [10.37, 9.61, 5.04], "C111": [8.23, -2.76, 4.98]}}, {"charge": "−3", "unpaired_electrons": 1, "carriers": "on or beside the defect", "lowest_of_the_charges_tried_at_fermi_levels": "above 4.82 eV", "formation_energy_in_r2scan_ev": 15.66, "correction_included_in_hse06_ev": 1.61, "bonds_of_the_added_C": "Al at 1.97, Al at 1.99, Al at 2.03, Al at 2.06, Al at 2.39 Å", "atoms_with_most_spin": [{"atom": "C111", "spin": 0.72}], "unpaired_electrons_tried_in_either_method": [1], "starts": {"HSE06": 1, "r²SCAN": 42}, "largest_force_ev_per_angstrom": 0.027, "relaxed_positions_of_atoms_that_moved_over_0.15_angstrom": {"Al2": [1.45, 3.18, 2.24], "Al4": [8.57, 8.93, 6.79], "Al5": [1.05, 8.26, 4.46], "Al6": [8.23, 6.42, 5.68], "Al8": [1.41, 0.68, 4.13], "Al9": [8.98, 9.79, 4.19], "Al11": [3.06, 6.94, 6.29], "Al15": [7.83, 3.95, 6.49], "Al16": [9.39, 1.6, 2.5], "Al17": [3.59, 7.48, 8.91], "Al18": [5.64, 8.09, 6.92], "Al22": [9.8, 8.0, 9.36], "Al23": [9.31, 7.15, 3.31], "Al33": [3.56, 9.67, 3.55], "Al36": [7.81, 4.16, 3.56], "Al37": [2.66, 3.91, 4.85], "Al41": [8.97, 1.53, 5.47], "Al43": [6.16, 10.07, 3.19], "O45": [1.89, 4.48, 3.26], "O46": [7.36, 9.31, 8.1], "O47": [2.78, 2.17, 4.35], "O52": [4.81, 6.89, 5.91], "O54": [2.69, 8.08, 3.61], "O58": [2.93, 5.71, 5.02], "O60": [0.58, 1.42, 0.24], "O62": [4.56, 0.26, 3.57], "O63": [6.97, 3.53, 8.01], "O64": [2.49, 10.76, 2.67], "O66": [0.5, 1.91, 2.99], "O69": [7.23, 7.62, 6.46], "O70": [8.47, 10.84, 6.42], "O72": [0.98, 2.02, 8.38], "O75": [9.08, 6.29, 1.59], "O76": [1.48, 7.77, 6.12], "O78": [3.15, 6.01, 7.91], "O92": [0.61, 6.8, 3.55], "O93": [5.38, 7.63, 8.66], "O95": [8.21, 2.89, 2.24], "O96": [5.0, 8.82, 2.63], "O104": [2.8, 10.23, 5.14], "O105": [8.66, 0.84, 3.87], "O107": [7.11, 9.9, 4.61], "O108": [10.87, 10.11, 4.12], "O110": [1.69, 7.9, 9.18], "C111": [9.0, -2.67, 4.99]}}]}